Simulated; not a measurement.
{"formula": "Ag3Zn2", "space_group": "Fdd2", "property": "orbital make-up of the electronic states", "method": {"name": "r²SCAN, with Löwdin's projections of the states", "program": "our DFT code", "known_error": "In our tests on 61 crystals, our DFT code and VASP agreed within 0.05 eV on a centre and 1 point on a share nine times in ten, but another choice of orbitals often changes a share by 10 to 60% of itself, and typically moves a centre by 0.1 eV, or by 0.3 for an early metal's d and 0.7 for a metal's p."}, "notes": ["Our DFT code projects the states on free atoms' orbitals, made orthogonal by Löwdin's method, and our own script averages over energy, so counts and shares are approximate.", "A shell's centre is the mean energy of the middle 80% of its filled states, over all its element's atoms, and its marks are the means around their 10% and 90% points. Its count includes its share of the bonds, so a formally empty shell has one too.", "In our tests against measurement (in arXiv:1505.05245 and arXiv:2007.11150), r²SCAN put the d states of Zn and Cd 1.6 to 3.2 eV too high.", "Energies are from the Fermi level, and states are counted down to −12 eV, or −17 for Zn 3d. A shell may have gaps between its marks, so its centre is a mean and needn't be a level. Weight in a distant band can pull a mark far out, and the centre too.", "Densities of states are of both spins, and are converged to about 5%, except beside narrow peaks and in dips. Those at the Fermi level are averaged over about 0.1 eV, so beside a steep edge they take in its tail."], "caution": "Some of these results are doubtful; see the notes after them.", "values": {"filled_shells": {"Ag 4d": {"electrons_per_atom": 9.9, "centre_eV": -5.13, "lower_mark_eV": -6.6, "upper_mark_eV": -3.9}, "Zn 3d": {"electrons_per_atom": 10.0, "centre_eV": -7.65, "lower_mark_eV": -7.9, "upper_mark_eV": -6.8}}, "states_at_the_fermi_level_per_eV_per_atom": 0.21, "mean_states_per_eV_per_atom_in_ranges_from_the_fermi_level": {"−1.5 to 0 eV": 0.28, "−0.3 to 0 eV": 0.25, "0 to 0.3 eV": 0.19, "0 to 1.5 eV": 0.2}, "shares_at_the_fermi_level_percent": {"Ag 4d": 8, "Zn 3d": 1, "the rest": 91}, "states_at_the_fermi_level_per_eV_per_atom_of_its_element": {"Ag 4d": 0.028, "Zn 3d": 0.004}}, "structure": {"cell": {"a": 9.481, "b": 13.327, "c": 5.066}, "sites": [["Ag", "8a", 0, 0, 0], ["Ag", "16b", 0.0461, 0.1015, 0.4892], ["Zn", "16b", 0.0261, 0.2026, 0.9495]], "relaxed_in": "r²SCAN", "starting_structure": "a calculated one from the Alexandria database"}, "ground_state": {"method": "r²SCAN", "program": "our DFT code", "energy_above_hull_meV_per_atom": 22, "magnetic_order": "none"}, "notes_on_the_results": {"notes": ["Within 1.5 eV of the Fermi level the density of states, per eV and atom and averaged over about 0.1 eV, is highest (0.33) at −0.70 eV. Within 1.5 eV of the Fermi level it is lowest (0.15) at +0.85 eV.", "The rest of the states lies in shells that aren't named, such as most elements' outer s, or in no orbital, as between the atoms. At the Fermi level it is so large that the named shells are a poor description. Most metals' empty p shells aren't projected on, so their neighbours' counts and shares take in part of that weight."]}, "run_times": {"this_property": ["Our DFT code, r²SCAN single point with density of states (10 atoms, 9×9×9 k-mesh, 16×16×16 k-mesh for the density of states): 91 s on 16 vCPUs (AMD EPYC)."]}}